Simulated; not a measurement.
{"formula": "Sc3Ni7Ga2", "space_group": "R-3m", "property": "relaxed structure and formation energy", "method": {"name": "r²SCAN", "program": "dft", "known_error": "On alloys and other crystals with few anions or none in our tests, it missed measured formation enthalpies by 0.05 eV per atom and volumes by 1.5% on average. Its competing phases and elements may have used any of our builds. Put on one zero, their energies agreed within 0.13 meV per atom in nine of ten, but about one magnetic run in fifty ended in another state."}, "notes": ["A learned potential took the relaxation's first steps, and DFT finished it. No distortion of lower symmetry was looked for, except any that an order of spins or orbitals brings, so the crystal may be unstable against one.", "The hull is built from a list of measured and predicted phases of these elements, in the same method. Most of those were relaxed by a learned potential and then loosely by DFT, which in a few left the potential's cell as it was.", "In our tests the cohesive energies of 22 transition metals missed by 0.4 eV per atom on average, and a compound carries its elements' errors in proportion.", "The states at the Fermi level are averaged over about 0.1 eV.", "A label such as Sc1 counts that element's sites, in the structure's order.", "The formation energy is relative to hcp Sc (ferromagnetic in r²SCAN, unlike the real metal; the moments lower that metal by about 40 meV per Sc atom), ferromagnetic fcc Ni and α-Ga.", "Our list of phases has no other structure of this formula, so none was compared."], "structure": {"cell": {"a": 4.948, "c": 23.027}, "sites": [["Sc", "3a", 0, 0, 0], ["Sc", "6c", 0, 0, 0.1404], ["Ni", "3b", 0, 0, 0.5], ["Ni", "18h", 0.1658, 0.8342, 0.2491], ["Ga", "6c", 0, 0, 0.3335]], "relaxed_in": "r²SCAN", "before_relaxation": {"source": "a calculated one from the Alexandria database", "space_group": "R-3m", "cell": {"a": 4.998, "c": 23.26}, "sites": [["Sc", "3a", 0, 0, 0], ["Sc", "6c", 0, 0, 0.1406], ["Ni", "3b", 0, 0, 0.5], ["Ni", "18h", 0.1655, 0.8345, 0.2489], ["Ga", "6c", 0, 0, 0.3336]]}}, "values": {"formation_energy_eV_per_atom": -0.508, "energy_above_hull_meV_per_atom": 34, "cohesive_energy_eV_per_atom": 4.7, "band_gap_eV": 0.0, "states_at_fermi_level_per_eV_per_atom": 0.69, "unenhanced_sommerfeld_coefficient_mJ_per_K2_per_mol_of_atoms": 1.62, "density_g_per_cm3": 6.99, "volume_Å3_per_atom": 13.56, "magnetic_order": "none", "dimensions_of_bonding": 3, "is_polar": false, "nearest_neighbours_Å": {"Ni–Ni": 2.38, "Ni–Ga": 2.41, "Sc–Ni": 2.79, "Sc–Ga": 2.86}, "neighbours": {"Sc1": "6 Ga at 2.86 Å, 12 Ni at 3.14 Å and 2 Sc at 3.23 Å", "Sc2": "12 Ni (6 at 2.79, 3 at 2.88 and 3 at 2.92 Å) and 4 Sc (3 at 3.10 and 1 at 3.23 Å)", "Ni1": "6 Ni at 2.38 Å and 6 Sc at 2.92 Å [icosahedron]", "Ni2": "5 Ni (1 at 2.38, 2 at 2.46 and 2 at 2.49 Å), 2 Ga at 2.41 Å and 5 Sc (2 at 2.79, 1 at 2.88 and 2 at 3.14 Å) [icosahedron]", "Ga": "6 Ni at 2.41 Å, 3 Sc at 2.86 Å and 3 Ga at 2.86 Å"}, "lowest_mixture_of_other_formulas": [{"formula": "Sc6Ni13Ga4", "space_group": "Im-3m", "share_of_atoms": 0.71, "formation_energy_eV_per_atom": -0.562, "structure_is_by_analogy": true}, {"formula": "Sc6Ni16Ga7", "space_group": "Fm-3m", "share_of_atoms": 0.179, "formation_energy_eV_per_atom": -0.554, "structure_is_by_analogy": true}, {"formula": "ScNi3", "space_group": "R-3m", "share_of_atoms": 0.111, "formation_energy_eV_per_atom": -0.401, "structure_is_by_analogy": true}], "energy_above_that_mixture_meV_per_atom": 34}, "notes_on_the_results": {"notes": ["The relaxed crystal is itself among the listed phases, one from Alexandria.", "No lower state came from starting with parallel or opposed spins."]}, "run_times": {"relaxation_and_ground_state": ["The learned potential PET-OMat, first guess at the structure, which DFT may not use (12 atoms): 8 s on 4 vCPUs (AMD EPYC).", "r²SCAN single point, 7 runs (12 atoms): from 9 s (196 k-points, light settings) to 21 s (196 k-points, spin-polarised, light settings) on 4 vCPUs (AMD EPYC), summing to 1.9 min.", "r²SCAN single point, 3 runs (24 atoms, spin-polarised, light settings): from 11 s (98 k-points) to 47 s (128 k-points) on 16 vCPUs (AMD EPYC), summing to 93 s.", "r²SCAN relaxation (12 atoms, 256 k-points, 6 steps): 13 s on 16 vCPUs (AMD EPYC).", "r²SCAN single point with band energies (12 atoms, 256 k-points, bands at 150 k-points): 11 s on 16 vCPUs (AMD EPYC).", "Together these used 39 vCPU-minutes."]}}